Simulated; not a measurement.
{"material": "amorphous SiO₂/largely crystalline HfO₂ with an oxide layer of Nb, at 3.6×10¹⁴ cations/cm²", "family": "thinner and thicker dipole layers between amorphous silica and largely crystalline hafnia", "design": {"dopant": "Nb", "codopant": null, "share": 50, "cations": 4}, "added_cations_1e14_per_cm2": {"Nb": 3.63}, "method": "Learned potentials made this structure. NEP89 quenched the two films, and PET-MAD relaxed them, and then, with every mass set to 25 u, melted the middle of the stack at 5000 K, held it at 3200 K for 4.5 ps, cooled it to 1400 K in 9 ps and then to 100 K, and relaxed it. r²SCAN at 500 eV (PAW, Γ point, dipole correction) then relaxed it for up to 12 steps, towards 0.12 eV/Å. Atoms tagged 0 stayed where the potentials put them, and those tagged 2 moved as one body. The undoped stacks' and crystalline oxides' values were calculated beforehand in the DFT code, with the same PAW files. A threshold shift is the vacuum step of a blank, which is the same stack with a layer of HfO₂, less this stack's. The blank's layer has as many cations as this one. What HSE06 adds to the blank is taken from a blank with eight. No cell was tested for whether bonds still join the silica to the hafnia.", "check_against_measurements": "At this dose the method failed its check. With La, Al and Y, mean shifts from the blank were 0.165 V off, where predicting no shift gives 0.166, though the three came out in the measured order. From the stack with no layer, which wasn't the check's zero, they were 0.05 V off. The measured values were interpolated or scaled from other doses, and the other elements and quantities are unchecked at this one. No measured shift was compared for Nb.", "limits": "There is no silicon channel, gate metal or fixed charge, and the layer was put at the interface by hand. The potentials have no explicit long-range electrostatics. PET-MAD's energies favour large dipoles more than r²SCAN's do, so it probably exaggerates differences between layers. The slab's free faces can set its gap. The melt's height is fixed by an assumed volume for each oxide, which the added thickness mostly repeats.", "note": "This is one small glass. Its step scatters from glass to glass by 0.6 to 1.2 V, depending on the layer, so only the mean of many is a prediction. A state's shares are as the DFT code divides it among the atoms, and another division would give other shares.", "zero_of_the_shifts": "The blank only adds HfO₂ to HfO₂, which should shift nothing, yet its vacuum step lies 0.21 ± 0.05 V from that of the stack with no layer, for an unknown cause. So the zero of these shifts is unsure by about that much, and those from the blank were mostly more negative than the measured ones.", "threshold_shift_of_all_cells_V": {"mean": -0.245, "standard_error": 0.067, "cells": 128, "mean_from_the_stack_with_no_layer": -0.032}, "r2SCAN": {"vacuum_step_hafnia_less_silica_eV": -1.887, "slab_gap_eV": 3.261, "highest_filled_state_shares": {"O": 0.92, "Si": 0.01, "Hf": 0.07, "Nb": 0.0}, "lowest_empty_state_shares": {"O": 0.32, "Si": 0.0, "Hf": 0.04, "Nb": 0.63}, "threshold_shift_V": 0.544, "largest_force_left_eV_per_angstrom": 0.06, "dopants": {"Nb": {"effective_coordination_number": 4.71, "oxygen_bond_angstrom": 1.936, "share_of_its_oxygens_on_Si": 0.24, "share_of_its_oxygens_on_Hf": 0.65}}, "Si_O_Si_bridges": 44, "oxygens_on_one_Si": 8, "O_O_bonds": 0}, "structure_from_the_learned_potentials": {"cell_angstrom": [10.5, 10.5, 28.0], "elements": "O O O O O Si Si O Si Si Si O Si Si O O O Si O Si Si O O Si Si Si O O O O O Si O O O O O O O O Si O O O Si O O O O O O O O Si O O O Si Si O Si Si Si O Si O Si O O O O O Hf O O O Hf O Hf O O O O O O O Hf O O O Hf Hf O O O O Hf O O O O O O Hf Hf O Hf O Hf O O Hf O O Hf Hf O O Hf O Hf O Hf O Hf O Hf O O Hf O Hf O O Hf O O O O O O O Hf Hf O O O O O O O Nb O Nb Nb Nb O O", "tags": "10101100000011110010110100110001001100111010000101011100101101001011011021122222121211221221222121211111111222211122211221121112221212122121121111111111111111", "positions_angstrom": [[9.451, 7.484, 10.225], [6.463, 9.793, 5.219], [5.192, 3.392, 13.487], [7.145, 3.904, 5.6], [6.216, 0.472, 17.733], [9.417, 0.726, 9.015], [5.062, 9.721, 6.057], [4.737, 3.018, 6.143], [2.286, 0.317, 6.136], [1.471, 7.931, 7.406], [6.609, 5.971, 8.492], [3.157, 4.156, 7.873], [1.92, 4.837, 11.984], [9.262, 4.582, 11.838], [1.228, 8.055, 8.985], [2.642, 3.623, 12.765], [5.326, 6.929, 8.118], [5.747, 4.28, 6.334], [2.344, 6.317, 12.448], [3.699, 2.698, 7.333], [0.2, 8.524, 10.132], [4.312, 2.127, 11.406], [3.79, 0.089, 5.5], [3.911, 2.604, 12.915], [8.681, 3.822, 6.168], [6.807, 9.943, 8.486], [10.118, 10.008, 9.807], [3.788, 8.102, 10.938], [4.597, 8.189, 5.947], [6.177, 4.528, 7.885], [0.676, 4.201, 8.512], [3.755, 1.631, 9.961], [8.748, 3.639, 7.787], [8.982, 10.395, 5.28], [0.325, 4.649, 12.223], [6.986, 6.334, 10.065], [1.889, 9.407, 6.848], [8.011, 6.479, 7.771], [9.826, 2.138, 9.689], [7.777, 0.614, 9.067], [2.132, 3.926, 9.14], [4.516, 2.015, 8.552], [3.561, 1.403, 14.001], [9.978, 0.842, 7.496], [9.97, 1.032, 5.88], [5.452, 10.163, 7.596], [8.366, 7.775, 5.457], [2.316, 2.396, 9.732], [2.732, 6.909, 7.153], [1.129, 8.481, 11.455], [0.962, 0.732, 5.272], [3.152, 9.678, 15.692], [3.787, 0.023, 10.094], [2.549, 7.884, 11.994], [9.45, 2.54, 5.521], [2.49, 1.681, 7.01], [7.68, 8.506, 11.796], [7.912, 9.303, 5.798], [4.78, 9.383, 10.727], [6.088, 9.196, 9.75], [9.066, 6.73, 6.512], [8.07, 7.145, 11.029], [4.341, 6.862, 6.808], [4.889, 5.607, 5.903], [2.946, 0.792, 15.395], [9.337, 5.275, 5.83], [9.739, 3.623, 9.045], [3.882, 5.684, 14.76], [0.046, 7.358, 6.842], [2.342, 4.885, 10.407], [9.15, 4.549, 10.225], [7.828, 9.237, 7.432], [9.62, 9.449, 21.241], [6.358, 8.172, 17.856], [8.788, 6.894, 16.765], [0.233, 0.699, 20.962], [6.952, 7.699, 22.332], [5.8, 2.449, 22.771], [4.361, 2.447, 21.252], [2.992, 9.44, 22.714], [8.531, 3.303, 12.495], [0.548, 5.949, 22.777], [1.175, 6.614, 15.459], [5.801, 5.952, 22.771], [6.163, 6.385, 15.787], [9.429, 2.411, 19.091], [6.952, 4.2, 22.337], [2.991, 5.944, 22.725], [8.258, 8.331, 14.357], [0.234, 4.197, 20.965], [9.617, 2.449, 21.244], [2.626, 7.597, 18.62], [2.955, 0.697, 20.766], [5.48, 4.197, 20.956], [2.992, 2.44, 22.73], [4.176, 5.978, 19.132], [9.619, 5.949, 21.24], [7.074, 5.976, 19.049], [0.548, 2.446, 22.781], [1.847, 5.649, 18.196], [6.282, 2.407, 15.67], [2.901, 8.514, 13.414], [1.524, 1.481, 15.648], [5.376, 4.475, 15.162], [0.148, 6.164, 17.084], [9.896, 4.155, 17.178], [2.913, 7.357, 15.022], [5.482, 7.695, 20.946], [4.363, 5.945, 21.251], [2.958, 7.685, 20.766], [8.239, 2.453, 22.709], [8.268, 7.625, 18.57], [6.967, 2.546, 18.844], [1.754, 2.757, 18.237], [1.7, 7.694, 22.351], [1.699, 4.194, 22.357], [8.208, 4.199, 20.752], [8.959, 9.442, 19.104], [5.657, 6.224, 17.733], [8.208, 0.703, 20.752], [6.949, 0.7, 22.335], [0.974, 0.414, 18.078], [2.699, 0.856, 18.624], [8.239, 9.45, 22.702], [3.034, 4.154, 18.623], [9.014, 0.898, 16.95], [8.125, 0.742, 18.62], [2.956, 4.187, 20.773], [0.549, 9.447, 22.778], [4.365, 9.445, 21.243], [7.486, 0.724, 13.566], [1.701, 0.695, 22.353], [6.66, 4.322, 17.25], [0.236, 7.7, 20.957], [8.347, 4.241, 18.564], [5.8, 9.449, 22.765], [8.24, 5.953, 22.704], [3.707, 9.49, 18.817], [8.21, 7.697, 20.75], [3.896, 7.557, 16.962], [9.552, 5.97, 19.114], [5.478, 0.699, 20.95], [0.117, 2.033, 17.009], [4.995, 9.511, 16.845], [6.175, 7.18, 13.37], [8.488, 6.013, 12.253], [0.87, 7.917, 17.975], [9.334, 2.504, 15.047], [7.386, 4.583, 14.477], [5.388, 9.809, 12.179], [4.303, 4.016, 16.987], [5.674, 2.45, 17.477], [4.25, 2.42, 19.097], [6.833, 9.438, 13.388], [7.848, 2.588, 14.156], [7.488, 6.647, 14.407], [3.931, 1.135, 16.8], [5.859, 9.434, 15.063]]}, "structure_after_r2SCAN": {"cell_angstrom": [10.5, 10.5, 28.0], "elements": "O O O O O Si Si O Si Si Si O Si Si O O O Si O Si Si O O Si Si Si O O O O O Si O O O O O O O O Si O O O Si O O O O O O O O Si O O O Si Si O Si Si Si O Si O Si O O O O O Hf O O O Hf O Hf O O O O O O O Hf O O O Hf Hf O O O O Hf O O O O O O Hf Hf O Hf O Hf O O Hf O O Hf Hf O O Hf O Hf O Hf O Hf O Hf O O Hf O Hf O O Hf O O O O O O O Hf Hf O O O O O O O Nb O Nb Nb Nb O O", "tags": "10101100000011110010110100110001001100111010000101011100101101001011011021122222121211221221222121211111111222211122211221121112221212122121121111111111111111", "positions_angstrom": [[9.467, 7.519, 10.121], [6.463, 9.793, 5.219], [5.258, 3.573, 13.388], [7.145, 3.904, 5.6], [6.397, 0.68, 17.608], [9.406, 0.758, 9.011], [5.062, 9.721, 6.057], [4.737, 3.018, 6.143], [2.286, 0.317, 6.136], [1.471, 7.931, 7.406], [6.609, 5.971, 8.492], [3.157, 4.156, 7.873], [1.964, 4.927, 11.952], [9.32, 4.689, 11.77], [1.258, 8.09, 8.98], [2.698, 3.726, 12.74], [5.326, 6.929, 8.118], [5.747, 4.28, 6.334], [2.387, 6.406, 12.403], [3.699, 2.698, 7.333], [0.206, 8.568, 10.096], [4.382, 2.253, 11.342], [3.79, 0.089, 5.5], [3.997, 2.743, 12.84], [8.681, 3.822, 6.168], [6.807, 9.943, 8.486], [10.124, 10.05, 9.798], [3.799, 8.144, 10.893], [4.597, 8.189, 5.947], [6.177, 4.528, 7.885], [0.676, 4.201, 8.512], [3.764, 1.674, 9.962], [8.748, 3.639, 7.787], [8.982, 10.395, 5.28], [0.369, 4.736, 12.199], [6.995, 6.369, 10.06], [1.889, 9.407, 6.848], [8.011, 6.479, 7.771], [9.805, 2.168, 9.697], [7.768, 0.628, 9.058], [2.134, 3.943, 9.135], [4.516, 2.015, 8.552], [3.714, 1.52, 13.902], [9.978, 0.842, 7.496], [9.97, 1.032, 5.88], [5.452, 10.163, 7.596], [8.366, 7.775, 5.457], [2.315, 2.421, 9.74], [2.732, 6.909, 7.153], [1.11, 8.526, 11.434], [0.962, 0.732, 5.272], [3.302, 9.832, 15.6], [3.792, 0.074, 10.136], [2.553, 7.962, 11.938], [9.45, 2.54, 5.521], [2.49, 1.681, 7.01], [7.766, 8.621, 11.684], [7.912, 9.303, 5.798], [4.795, 9.421, 10.719], [6.082, 9.193, 9.734], [9.066, 6.73, 6.512], [8.1, 7.224, 10.953], [4.341, 6.862, 6.808], [4.889, 5.607, 5.903], [3.095, 0.942, 15.295], [9.337, 5.275, 5.83], [9.74, 3.643, 9.035], [4.046, 5.943, 14.652], [0.046, 7.358, 6.842], [2.36, 4.934, 10.373], [9.193, 4.643, 10.168], [7.828, 9.237, 7.432], [9.819, 9.657, 21.094], [6.565, 8.399, 17.734], [8.994, 7.114, 16.628], [0.431, 0.907, 20.815], [7.15, 7.907, 22.185], [5.999, 2.657, 22.624], [4.559, 2.655, 21.105], [3.191, 9.649, 22.567], [8.56, 3.417, 12.385], [0.746, 6.158, 22.63], [1.334, 6.777, 15.32], [5.999, 6.16, 22.624], [6.352, 6.553, 15.676], [9.624, 2.605, 18.94], [7.151, 4.408, 22.19], [3.189, 6.152, 22.578], [8.381, 8.484, 14.217], [0.432, 4.405, 20.818], [9.816, 2.657, 21.097], [2.818, 7.791, 18.489], [3.154, 0.906, 20.619], [5.679, 4.405, 20.809], [3.19, 2.648, 22.583], [4.376, 6.154, 18.992], [9.817, 6.157, 21.093], [7.287, 6.194, 18.898], [0.747, 2.654, 22.634], [2.045, 5.846, 18.044], [6.442, 2.575, 15.546], [2.92, 8.677, 13.314], [1.682, 1.649, 15.537], [5.484, 4.68, 15.021], [0.334, 6.352, 16.952], [10.047, 4.355, 17.044], [3.047, 7.591, 14.947], [5.68, 7.903, 20.799], [4.562, 6.153, 21.104], [3.156, 7.893, 20.619], [8.438, 2.661, 22.562], [8.475, 7.843, 18.423], [7.17, 2.74, 18.711], [1.934, 2.958, 18.097], [1.899, 7.902, 22.204], [1.897, 4.402, 22.21], [8.407, 4.407, 20.605], [9.169, 9.652, 18.968], [5.851, 6.462, 17.604], [8.406, 0.911, 20.605], [7.148, 0.908, 22.188], [1.145, 0.616, 17.976], [2.872, 1.056, 18.494], [8.438, 9.658, 22.555], [3.218, 4.347, 18.468], [9.193, 1.074, 16.808], [8.309, 0.937, 18.478], [3.154, 4.395, 20.626], [0.748, 9.655, 22.632], [4.564, 9.654, 21.096], [7.604, 0.867, 13.436], [1.899, 0.903, 22.206], [6.784, 4.51, 17.161], [0.435, 7.908, 20.81], [8.512, 4.446, 18.427], [5.999, 9.657, 22.618], [8.439, 6.161, 22.557], [3.894, 9.692, 18.693], [8.409, 7.905, 20.603], [4.103, 7.753, 16.858], [9.758, 6.179, 18.969], [5.677, 0.907, 20.803], [0.281, 2.232, 16.887], [5.181, 9.71, 16.741], [6.291, 7.284, 13.251], [8.573, 6.13, 12.194], [1.078, 8.116, 17.83], [9.477, 2.693, 14.919], [7.51, 4.725, 14.375], [5.449, 9.873, 12.142], [4.435, 4.158, 16.806], [5.85, 2.653, 17.351], [4.448, 2.629, 18.957], [6.965, 9.588, 13.277], [7.966, 2.716, 14.066], [7.636, 6.782, 14.251], [4.096, 1.304, 16.674], [6.005, 9.577, 14.956]]}, "run_times": ["melt and quench of 2 cells with the learned potential PET-MAD, 64 runs (158 atoms): 1,985 to 5,702 s each on 4 vCPUs (AMD EPYC, Intel Xeon).", "r²SCAN relaxation, 128 runs (158 atoms): 85 to 743 s each on 16 vCPUs (AMD EPYC, Intel Xeon).", "HSE06 single point, 4 runs (158 atoms): 402 to 542 s each on 16 vCPUs (AMD EPYC)."]}